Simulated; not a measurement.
{"formula": "RbCuBr3", "space_group": "I4/mmm", "property": "optical response and colour of a metal", "method": {"name": "r²SCAN+U+rVV10 (U = 3 eV on Cu)", "program": "dft", "known_error": "In our tests on 21 metals, its reflectance near 633 nm missed the measured one by 4 percentage points in the median, but by 19 to 28 in copper, TiN and AuAl₂, and in an earlier test by 38 in VN."}, "notes": ["The spectrum is that of independent particles, without local fields or spin–orbit coupling. The free electrons' damping isn't calculated, but taken as 0.1 eV. The transitions between bands are smeared by 0.1 eV, and their lifetimes, which would smooth peaks and dips, are left out.", "A reflectance is a flat surface's at normal incidence, and the colour is that of its mirror reflection in daylight. They and ε are means over polarisations. The film is free-standing and has that mean ε, and the sunlight is AM1.5G. The sphere is far smaller than the wavelength, and a value for a range is a mean over photon energy. The dip is the lowest clear local minimum from 390 to 750 nm, and its place is only rough."], "caution": "Some of these results are doubtful; see the notes after them.", "values": {"unscreened_plasma_energy_of_free_electrons_eV": null, "polarisation_of_plasmon_and_onset": "none, as they are those of the mean ε", "lowest_plasmon_eV": null, "interband_onset_eV": null, "reflectance_percent": {"450 nm": 7, "550 nm": 21, "633 nm": 17, "650 nm": 16}, "permittivity_at_633_nm": {"ε1": 0.85, "ε2": 2.6}, "dip_in_reflectance": {"wavelength_nm": 410, "reflectance_percent": 2}, "interband_ε2": {"0.5 eV": 22, "0.75 eV": 24, "1 eV": 9.1, "1.25 eV": 5.3, "1.5 eV": 4.4, "2 eV": 2.6, "3 eV": 0.32, "5 eV": 0.81}, "colour_CIELAB": {"L*": 52, "a*": -9, "b*": 31, "C*": 32}, "sunlight_absorbed_by_an_opaque_piece_percent": 68, "daylight_through_a_10_nm_film_percent": 80, "width_of_hyperbolic_range_eV": 0.2, "absorption_of_a_small_sphere_in_water_um2_per_um3": {"400 to 700 nm": 19, "700 to 1350 nm": 22}, "mean_interband_ε2_from_800_to_2500_nm": 12}, "structure": {"cell": {"a": 7.235, "c": 10.702}, "sites": [["Rb", "4d", 0, 0.5, 0.25], ["Cu", "2a", 0, 0, 0], ["Cu", "2b", 0, 0, 0.5], ["Br", "4e", 0, 0, 0.2193], ["Br", "8h", 0.2665, 0.2665, 0]], "relaxed_in": "r²SCAN+U+rVV10 (U = 3 eV on Cu)", "starting_structure": "a calculated one from the Open Quantum Materials Database"}, "ground_state": {"method": "r²SCAN+U+rVV10", "program": "dft", "energy_above_hull_meV_per_atom": 0, "magnetic_order": "none"}, "notes_on_the_results": {"notes": ["In this method it is a semimetal, whose few free carriers depend on how the Fermi level is smeared. Their plasma energy comes out about 0.5 eV (0.6 across c and 0.2 along c), which is too rough to count as a value, and the plasmon gets none either.", "The mean ε₂ of the transitions between bands is already over 1 at 0.3 eV, the lowest energy that is looked at, so no onset is given. But it falls under 1 higher up. Counting only energies below 5 eV, it stays there longest from 2.74 eV, and that stretch ends at 5.72 eV.", "At 633 nm, by axis, ε is 0.34 + 3.2i across c and 1.9 + 1.4i along c. Depending on the polarisation, it reflects 22% across c and 7% along c, a contrast of 16 points by the unrounded values.", "Between 0.5 and 5 eV, a small sphere of it in water absorbs with its most prominent peak at 1.62 eV, where its cross-section for each volume is 45 μm² per μm³ and ε is −2.6 + 2.5i for the polarisation that absorbs most. The sphere's plasmon needs ε₁ near −3.5 and a small ε₂.", "From 1.05 eV to 1.25 eV the crystal is hyperbolic: ε₁ is negative for one polarisation and positive for another, and in both larger in size than ε₂. The loss matters least at 1.12 eV, where ε is −8.8 + 7.9i across c and 7.2 + 3.1i along c. Its lower end is set by the negative ε₁, and just beyond it ε is −11 + 11i across c. Its upper end is set by the negative ε₁, and just beyond it ε is −5.9 + 5.9i across c.", "r²SCAN+U+rVV10 puts the filled d bands of Cu too high, so any transitions from them begin too low, in a true metal by some tenths of an eV.", "The remaining notes are on the crystal's structure and ground state.", "The crystal comes out as a metal with its U, which suits insulators: a U favours moments, and an order of charges or orbitals that would open a gap can be missed."]}, "run_times": {"this_property": ["r²SCAN+U+rVV10 single point with independent-particle optics (10 atoms, 7×7×7 k-mesh, 126 bands, k·p interpolation between the k-points): 2.0 min on 4 vCPUs (Intel Xeon)."]}}